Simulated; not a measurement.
{"formula": "C2H4CdN8O2", "space_group": "P-1", "property": "point defect", "of": {"defect": "H vacancy", "site_is_one_of": [["H", "2i", 0.1875, 0.9786, 0.67], ["H", "2i", 0.1994, 0.4282, 0.6209], ["H", "2i", 0.228, 0.3051, 0.7341], ["H", "2i", 0.2296, 0.8327, 0.7724], ["H", "2i", 0.315, 0.6276, 0.6864], ["H", "2i", 0.2901, 0.0453, 0.8019], ["H", "2i", 0.3269, 0.5397, 0.8087], ["H", "2i", 0.3243, 0.1335, 0.8847]]}, "method": {"name": "r²SCAN+rVV10 supercell at one k-point, searched from several starting structures in PBEsol, corrected for its size, and set against HSE06's band edges", "program": "VASP 6.6.1, with our DFT code for the band edges and the permittivity, and pydefect 0.10.1 for the correction"}, "notes": ["The remaining notes are on the crystal's structure and ground state.", "The gap in r²SCAN+rVV10 is typically 20 to 30% too narrow, by our tests."], "caution": "Some of these results are doubtful; see the notes after them.", "structure": {"cell": {"a": 6.518, "b": 8.926, "c": 13.06, "alpha": 75.16, "beta": 81.02, "gamma": 68.21}, "sites": [["Cd", "2i", 0.2316, 0.4733, 0.2798], ["Cd", "2i", 0.2362, 0.9959, 0.2104], ["C", "2i", 0.2355, 0.642, 0.0382], ["C", "2i", 0.2417, 0.4796, 0.0364], ["C", "2i", 0.2603, 0.9807, 0.4533], ["C", "2i", 0.2649, 0.8175, 0.4552], ["O", "2i", 0.1465, 0.4175, 0.6959], ["O", "2i", 0.1464, 0.9507, 0.7475], ["O", "2i", 0.3687, 0.1153, 0.812], ["O", "2i", 0.3789, 0.6167, 0.7525], ["N", "2i", 0.2204, 0.6863, 0.13], ["N", "2i", 0.2239, 0.3714, 0.1262], ["N", "2i", 0.2248, 0.8395, 0.1013], ["N", "2i", 0.2369, 0.2378, 0.0945], ["N", "2i", 0.2407, 0.8852, 0.9976], ["N", "2i", 0.2477, 0.1987, 0.4951], ["N", "2i", 0.2479, 0.7627, 0.9553], ["N", "2i", 0.249, 0.0456, 0.5362], ["N", "2i", 0.2557, 0.5755, 0.5], ["N", "2i", 0.2569, 0.2241, 0.3916], ["N", "2i", 0.2622, 0.2637, 0.9905], ["N", "2i", 0.2584, 0.6978, 0.5398], ["N", "2i", 0.266, 0.4158, 0.9514], ["N", "2i", 0.2608, 0.6196, 0.3966], ["N", "2i", 0.2642, 0.0895, 0.362], ["N", "2i", 0.2668, 0.7722, 0.3651], ["H", "2i", 0.1875, 0.9786, 0.67], ["H", "2i", 0.1994, 0.4282, 0.6209], ["H", "2i", 0.228, 0.3051, 0.7341], ["H", "2i", 0.2296, 0.8327, 0.7724], ["H", "2i", 0.315, 0.6276, 0.6864], ["H", "2i", 0.2901, 0.0453, 0.8019], ["H", "2i", 0.3269, 0.5397, 0.8087], ["H", "2i", 0.3243, 0.1335, 0.8847]], "relaxed_in": "r²SCAN+rVV10", "starting_structure": "a measured one from the Crystallography Open Database"}, "values": {"stable_charges": null, "transition_levels": null, "formation_energy_with_fermi_level_at_valence_band_top_eV": null, "formation_energy_with_fermi_level_in_mid_gap_eV": null}, "ground_state": {"method": "r²SCAN+rVV10", "program": "our DFT code", "energy_above_hull_meV_per_atom": 214, "magnetic_order": "none"}, "notes_on_the_results": {"notes": ["Charges from +3 to −1 were calculated, in a supercell of 136 atoms whose images lie 8.9 Å apart. There, at one mean-value k-point, away from Γ, VASP relaxed eleven defect structures with PBEsol, and then, with r²SCAN+rVV10, the best at each charge that the defect held. A relaxation stops, often at its first step in the second functional, once it is predicted to gain under 4 meV more in the first or 8 meV in the second, and that gain is counted. One that runs out of steps may have up to 50 meV left. The size correction (after Kumagai and Oba) uses a static permittivity of 4.8 to 5.8 by axis. Of the eight sites that H has, only three were calculated.", "The band edges are HSE06's, by our DFT code, 4.8 eV apart. Aligned by the mean electrostatic potential, HSE06's valence-band top lies 0.37 eV below r²SCAN+rVV10's, and its conduction-band bottom 0.52 eV above r²SCAN+rVV10's, whose gap is 3.96 eV with the supercell's settings. Unless it is said below, a deep level stays put while those edges move, so its depth changes by that edge's shift.", "The defect's levels aren't settled, since at a charge of +2 a run didn't finish or didn't settle.", "The study goes on without counting those runs of the defect, so none of the numbers below is settled. That leaves no calculated state at a charge of +2, though one there may be stable. It may lie far lower, so any formation energy below may be far too high, and any charge beyond those that were calculated is a guess. As the Fermi level rises through the gap, the defect's charge goes from 0 to −1. (0/−1) lies 1.18 eV above the valence-band top and 3.66 eV below the conduction-band bottom.", "At a charge of 0, with one unpaired electron and 77% of the atoms' spin on one O, its nearest O (at first 0.99 Å away) moves about 0.25 Å inwards. At a charge of −1, its nearest O (at first 0.99 Å away) moves about 0.1 Å outwards, and one H and one O have formed a bond of 1.13 Å.", "Formation energy, not settled: 1.40 eV with the Fermi level in mid-gap (2.64 eV at the valence-band top and −1.02 eV at the conduction-band bottom), with a chemical potential, counted from the element at 0 K, of −0.49 eV for H, in equilibrium with solid CdO from the Materials Project, solid CdCO₃ from the Materials Project and solid NH₄CH₂O₂N from the Materials Project. By these energies the crystal can't form from H₂, N₂ and O₂ at 1000 K and 1 bar (−0.71 eV for H, −1.03 eV for N and −1.10 eV for O), so, of the growths that its competing phases allow, the one that needs the least of those gases is taken, whether or not it is the best. Where the energy is below zero, the defect would form until it had moved the Fermi level. These energies put the crystal 201 meV per atom above its competing phases of other formulas, so it is taken as level with them, which narrows the chemical potentials' range or fixes them.", "At a charge of 0 the defect can capture an electron from the conduction-band bottom, which frees 3.66 eV. Its luminescence isn't settled, since its levels aren't, so these numbers are only for information. The atoms then move, by 5.4 amu^½ Å in mass-weighted distance, and give 1.70 eV to phonons, so the emission peaks at 1.97 eV. Of that relaxation, 0.25 eV is the correction for the cell's size, mostly for the ions' polarisation beyond it. The motion and its forces are only those within the cell. By the forces that set off that motion, the phonons' mean energy is 107 meV, and so the Huang–Rhys factor is 16. That makes the band 1.01 eV wide at half its height in the cold, and 1.02 eV at 300 K. The two states' parabolas cross 0.57 eV up, which is the classical barrier to capture without light. Any error in HSE06's gap passes into these energies.", "At a charge of +2 at least one starting structure didn't settle, or rearranged the whole cell, and is left out. It didn't settle on every site, so a lower one may have been missed."], "on_the_method": {"known_error": "This sort of defect wasn't checked systematically, but donors' levels deeper than 0.1 eV were 0.4 eV from measured ones on average, and anion vacancies' 0.6 eV; formation energies were 0.5 eV off for Schottky and Frenkel pairs, nearly all in halides, and a like calculation of neutral oxygen vacancies was 0.8 eV off."}}, "run_times": {"this_property": ["Our DFT code, r²SCAN single point, 2 runs (68 atoms): 10 s (18 k-points) and 26 s (72 k-points) on 16 vCPUs (AMD EPYC).", "Our DFT code, r²SCAN single point with band energies, 3 runs (68 atoms): from 19 s (32 k-points, bands at 4 k-points) to 34 s (18 k-points, bands at 70 k-points) on 16 vCPUs, summing to 84 s.", "Our DFT code, HSE06 single point with band energies (68 atoms, 12 k-points, bands at 1 k-point): 3.1 min on 32 vCPUs (Intel Xeon).", "Our DFT code, r²SCAN DFPT Γ-point phonons, permittivity and Born charges with their ground state (68 atoms, 18 k-points, further k-points of its own for the field's response): 3.7 min on 16 vCPUs (AMD EPYC).", "pydefect, finite-size charge corrections, 9 runs: 2 to 4 s each on 4 vCPUs, summing to 24 s.", "Its runs, timed or not, include those on the perfect crystal, and any on an element, but not those behind its hull of competing phases."]}}